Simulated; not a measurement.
{"material": "amorphous Hf₀.₅Mg₀.₅O₀.₉₁N₀.₃₉ on 4H-SiC", "family": "amorphous insulators on GaN and silicon carbide", "design": {"channel": "4H-SiC", "host": "Hf", "guest": "Mg", "share": 0.5, "nitrogen": 0.3}, "what": "one periodic stack of amorphous Hf₀.₅Mg₀.₅O₀.₉₁N₀.₃₉ and 4H-SiC(0001), with two interfaces", "formula": "Hf24Mg24C120H24N22O51Si120", "method": "Quenched from the melt with the learned potential PET-MAD, and partly relaxed in r²SCAN with the channel's inner planes held. The barriers use this stack's line-up, HSE06 edges for the channel, and dielectric-dependent PBE0 edges for the vibrating glass. The channel is two mirrored halves, whose backs are capped with hydrogen and face each other across a gap.", "check_against_measurements": {"summary": "Barriers for holes were compared with 18 photoemission values from three groups, mostly of simple oxides on GaN. A change of insulator within one group's values was 0.63 eV off, against 1.03 eV for predicting no change, but among the metal oxides alone it was hardly better than predicting no change. Barriers for electrons failed the same check (1.6 eV off, no better than no change), and oxynitrides, the interface's own dipole and the other properties are unchecked.", "properties": {"barrier for holes": {"bar": "missed, with an error in a change of 0.63 eV, where 0.5 was allowed and predicting no change gives 1.03", "least_change_taken_as_resolved": "0.65 eV"}}, "failed": {"barrier for electrons": "an error in a change of 1.63 eV, against a bar of 0.50 and 1.60 for predicting no change"}}, "known_limit": "Against 12 measured cases on GaN and SiC, ten of this method's conduction edges were within about 0.8 eV, as often high as low. MgO's was about 3 eV too low, and that of an oxide of Al and Ti 1.5 eV too high. So a change in the barrier for electrons between insulators was no better than predicting none.", "caveats": ["By our own rule, a cell is partly crystallised if its cations' strongest Bragg peak is over half a perfect crystal's. Glassy ones have 0.15 to 0.4 of it, and some lie between.", "The hybrid's gaps of these glasses can miss those of real films by about 2 eV either way. Silica's is 9.9 eV against a measured 8.9 (Afanas'ev and Stesmans, 2000), and MgO's barriers on GaN are 2.3 eV for holes and 0.1 for electrons, against a measured 1.2 and 2.8 (Supardan and colleagues, 2019)."], "why_null": "On GaN, this method put the conduction edge about 3 eV too low for MgO, and 1.5 eV too high for an oxide of Al and Ti, so it gives no barrier for electrons for insulators like those.", "against_photoemission": "This very pair wasn't compared. In the check's Al₂Hf₂O₇ on 4H-SiC, the insulator's conduction edge over the channel's valence edge is 0.24 eV below one group's measured value, and the barrier for holes is 1.01 eV above one group's measured value. In the check's HfO₂ on 4H-SiC, the insulator's conduction edge over the channel's valence edge is 0.23 eV above one group's measured value, and the barrier for holes is 0.57 eV above one group's measured value. Nitrogen moves the valence edge, and this design may miss by another amount.", "quench_ps": 13.8, "partly_crystallised": false, "strongest_bragg_peak_of_the_cations": 0.306, "barriers_ev": {"electrons": null, "holes": 1.312}, "r2scan_gap_at_one_k_point_ev": 2.488, "largest_force_left_ev_angstrom": 0.109, "structure_from_learned_potential": {"lattice_angstrom": [[9.228, 5.328, 0.0], [-9.228, 5.328, 0.0], [0.0, 0.0, 46.288]], "sites_fractional": [["Si", 0.0024, 0.5042, 0.5934], ["Si", 0.1698, 0.8367, 0.5922], ["Si", 0.0018, 0.0051, 0.5932], ["Si", 0.1683, 0.3391, 0.5919], ["Si", 0.3347, 0.6687, 0.5921], ["Si", 0.3375, 0.1703, 0.5916], ["Si", 0.5022, 0.5031, 0.5917], ["Si", 0.6695, 0.8373, 0.5933], ["Si", 0.5027, 0.0021, 0.5911], ["Si", 0.67, 0.337, 0.5913], ["Si", 0.8375, 0.6749, 0.5925], ["Si", 0.8353, 0.1702, 0.5934], ["C", 0.1676, 0.6685, 0.579], ["C", 0.3358, 0.0021, 0.5786], ["C", 0.1694, 0.1716, 0.5791], ["C", 0.3348, 0.5031, 0.5785], ["C", 0.501, 0.8349, 0.5788], ["C", 0.5035, 0.3364, 0.5782], ["C", 0.6691, 0.6706, 0.5785], ["C", 0.8353, 0.0043, 0.5791], ["C", 0.6686, 0.1695, 0.5786], ["C", 0.8368, 0.5048, 0.5794], ["C", 0.0045, 0.8392, 0.5789], ["C", 0.0008, 0.3375, 0.5794], ["Si", 0.1664, 0.6666, 0.5378], ["Si", 0.3334, 0.0001, 0.5375], ["Si", 0.1667, 0.1674, 0.5379], ["Si", 0.3335, 0.5005, 0.5376], ["Si", 0.5003, 0.8334, 0.5377], ["Si", 0.5007, 0.3339, 0.5374], ["Si", 0.6673, 0.6677, 0.5379], ["Si", 0.8336, 0.0007, 0.5382], ["Si", 0.667, 0.1669, 0.5376], ["Si", 0.834, 0.5009, 0.5379], ["Si", 0.0006, 0.8345, 0.5379], ["Si", 0.9999, 0.3339, 0.538], ["C", 0.1667, 0.5, 0.5242], ["C", 0.3333, 0.8333, 0.5242], ["C", 0.1667, 1.0, 0.5242], ["C", 0.3333, 0.3333, 0.5242], ["C", 0.5, 0.6667, 0.5242], ["C", 0.5, 0.1667, 0.5242], ["C", 0.6667, 0.5, 0.5242], ["C", 0.8333, 0.8333, 0.5242], ["C", 0.6667, 1.0, 0.5242], ["C", 0.8333, 0.3333, 0.5242], ["C", 0.0, 0.6667, 0.5242], ["C", 0.0, 0.1667, 0.5242], ["Si", 0.1667, 0.5, 0.4832], ["Si", 0.3333, 0.8333, 0.4832], ["Si", 0.1667, 1.0, 0.4832], ["Si", 0.3333, 0.3333, 0.4832], ["Si", 0.5, 0.6667, 0.4832], ["Si", 0.5, 0.1667, 0.4832], ["Si", 0.6667, 0.5, 0.4832], ["Si", 0.8333, 0.8333, 0.4832], ["Si", 0.6667, 1.0, 0.4832], ["Si", 0.8333, 0.3333, 0.4832], ["Si", 0.0, 0.6667, 0.4832], ["Si", 0.0, 0.1667, 0.4832], ["C", 0.1667, 0.6667, 0.4696], ["C", 0.3333, 0.0, 0.4696], ["C", 0.1667, 0.1667, 0.4696], ["C", 0.3333, 0.5, 0.4696], ["C", 0.5, 0.8333, 0.4696], ["C", 0.5, 0.3333, 0.4696], ["C", 0.6667, 0.6667, 0.4696], ["C", 0.8333, 0.0, 0.4696], ["C", 0.6667, 0.1667, 0.4696], ["C", 0.8333, 0.5, 0.4696], ["C", 0.0, 0.8333, 0.4696], ["C", 0.0, 0.3333, 0.4696], ["Si", 0.1667, 0.6667, 0.4288], ["Si", 0.3333, 0.0, 0.4288], ["Si", 0.1667, 0.1667, 0.4288], ["Si", 0.3333, 0.5, 0.4288], ["Si", 0.5, 0.8333, 0.4288], ["Si", 0.5, 0.3333, 0.4288], ["Si", 0.6667, 0.6667, 0.4288], ["Si", 0.8333, 0.0, 0.4288], ["Si", 0.6667, 0.1667, 0.4288], ["Si", 0.8333, 0.5, 0.4288], ["Si", 0.0, 0.8333, 0.4288], ["Si", 0.0, 0.3333, 0.4288], ["C", 1.0, 0.5, 0.4154], ["C", 0.1667, 0.8333, 0.4154], ["C", 0.0, 0.0, 0.4154], ["C", 0.1667, 0.3333, 0.4154], ["C", 0.3333, 0.6667, 0.4154], ["C", 0.3333, 0.1667, 0.4154], ["C", 0.5, 0.5, 0.4154], ["C", 0.6667, 0.8333, 0.4154], ["C", 0.5, 1.0, 0.4154], ["C", 0.6667, 0.3333, 0.4154], ["C", 0.8333, 0.6667, 0.4154], ["C", 0.8333, 0.1667, 0.4154], ["Si", 1.0, 0.5, 0.3745], ["Si", 0.1667, 0.8333, 0.3745], ["Si", 0.0, 0.0, 0.3745], ["Si", 0.1667, 0.3333, 0.3745], ["Si", 0.3333, 0.6667, 0.3745], ["Si", 0.3333, 0.1667, 0.3745], ["Si", 0.5, 0.5, 0.3745], ["Si", 0.6667, 0.8333, 0.3745], ["Si", 0.5, 1.0, 0.3745], ["Si", 0.6667, 0.3333, 0.3745], ["Si", 0.8333, 0.6667, 0.3745], ["Si", 0.8333, 0.1667, 0.3745], ["C", 0.1667, 0.6667, 0.3608], ["C", 0.3333, 0.0, 0.3608], ["C", 0.1667, 0.1667, 0.3608], ["C", 0.3333, 0.5, 0.3608], ["C", 0.5, 0.8333, 0.3608], ["C", 0.5, 0.3333, 0.3608], ["C", 0.6667, 0.6667, 0.3608], ["C", 0.8333, 0.0, 0.3608], ["C", 0.6667, 0.1667, 0.3608], ["C", 0.8333, 0.5, 0.3608], ["C", 0.0, 0.8333, 0.3608], ["C", 0.0, 0.3333, 0.3608], ["H", 0.1667, 0.6667, 0.3377], ["H", 0.3333, 0.0, 0.3377], ["H", 0.1667, 0.1667, 0.3377], ["H", 0.3333, 0.5, 0.3377], ["H", 0.5, 0.8333, 0.3377], ["H", 0.5, 0.3333, 0.3377], ["H", 0.6667, 0.6667, 0.3377], ["H", 0.8333, 0.0, 0.3377], ["H", 0.6667, 0.1667, 0.3377], ["H", 0.8333, 0.5, 0.3377], ["H", 0.0, 0.8333, 0.3377], ["H", 0.0, 0.3333, 0.3377], ["Si", 0.9987, 0.4991, 0.9993], ["Si", 0.1604, 0.8286, 0.9985], ["Si", 0.9992, 0.0033, 0.9976], ["Si", 0.1692, 0.334, 0.0003], ["Si", 0.3348, 0.667, 0.0002], ["Si", 0.3299, 0.1642, 0.9987], ["Si", 0.5018, 0.5012, 0.0003], ["Si", 0.6655, 0.8326, 0.0027], ["Si", 0.4971, 0.9974, 0.0002], ["Si", 0.6611, 0.3269, 0.9995], ["Si", 0.8316, 0.6644, 0.0002], ["Si", 0.8317, 0.1647, 0.0008], ["C", 0.1667, 0.6661, 0.0131], ["C", 0.3302, 0.9964, 0.0124], ["C", 0.1656, 0.1655, 0.0135], ["C", 0.3359, 0.5018, 0.0139], ["C", 0.4985, 0.8334, 0.014], ["C", 0.4979, 0.3322, 0.0132], ["C", 0.667, 0.6659, 0.0141], ["C", 0.8327, 1.0, 0.014], ["C", 0.6642, 0.1635, 0.0134], ["C", 0.8298, 0.4966, 0.0129], ["C", 0.9971, 0.8331, 0.0127], ["C", 0.9985, 0.3318, 0.0132], ["Si", 0.1667, 0.6668, 0.0541], ["Si", 0.3324, 0.9992, 0.0538], ["Si", 0.1664, 0.1661, 0.054], ["Si", 0.3338, 0.5001, 0.0545], ["Si", 0.4992, 0.8335, 0.0548], ["Si", 0.4992, 0.3331, 0.0541], ["Si", 0.6669, 0.6662, 0.0548], ["Si", 0.8342, 0.0005, 0.0546], ["Si", 0.6662, 0.1662, 0.0545], ["Si", 0.8327, 0.4995, 0.0541], ["Si", 0.9997, 0.8337, 0.0538], ["Si", 0.9997, 0.333, 0.0542], ["C", 0.1667, 0.5, 0.0679], ["C", 0.3333, 0.8333, 0.0679], ["C", 0.1667, 1.0, 0.0679], ["C", 0.3333, 0.3333, 0.0679], ["C", 0.5, 0.6667, 0.0679], ["C", 0.5, 0.1667, 0.0679], ["C", 0.6667, 0.5, 0.0679], ["C", 0.8333, 0.8333, 0.0679], ["C", 0.6667, 1.0, 0.0679], ["C", 0.8333, 0.3333, 0.0679], ["C", 0.0, 0.6667, 0.0679], ["C", 0.0, 0.1667, 0.0679], ["Si", 0.1667, 0.5, 0.1088], ["Si", 0.3333, 0.8333, 0.1088], ["Si", 0.1667, 1.0, 0.1088], ["Si", 0.3333, 0.3333, 0.1088], ["Si", 0.5, 0.6667, 0.1088], ["Si", 0.5, 0.1667, 0.1088], ["Si", 0.6667, 0.5, 0.1088], ["Si", 0.8333, 0.8333, 0.1088], ["Si", 0.6667, 1.0, 0.1088], ["Si", 0.8333, 0.3333, 0.1088], ["Si", 0.0, 0.6667, 0.1088], ["Si", 0.0, 0.1667, 0.1088], ["C", 0.1667, 0.6667, 0.1224], ["C", 0.3333, 0.0, 0.1224], ["C", 0.1667, 0.1667, 0.1224], ["C", 0.3333, 0.5, 0.1224], ["C", 0.5, 0.8333, 0.1224], ["C", 0.5, 0.3333, 0.1224], ["C", 0.6667, 0.6667, 0.1224], ["C", 0.8333, 0.0, 0.1224], ["C", 0.6667, 0.1667, 0.1224], ["C", 0.8333, 0.5, 0.1224], ["C", 0.0, 0.8333, 0.1224], ["C", 0.0, 0.3333, 0.1224], ["Si", 0.1667, 0.6667, 0.1632], ["Si", 0.3333, 0.0, 0.1632], ["Si", 0.1667, 0.1667, 0.1632], ["Si", 0.3333, 0.5, 0.1632], ["Si", 0.5, 0.8333, 0.1632], ["Si", 0.5, 0.3333, 0.1632], ["Si", 0.6667, 0.6667, 0.1632], ["Si", 0.8333, 0.0, 0.1632], ["Si", 0.6667, 0.1667, 0.1632], ["Si", 0.8333, 0.5, 0.1632], ["Si", 0.0, 0.8333, 0.1632], ["Si", 0.0, 0.3333, 0.1632], ["C", 1.0, 0.5, 0.1767], ["C", 0.1667, 0.8333, 0.1767], ["C", 0.0, 0.0, 0.1767], ["C", 0.1667, 0.3333, 0.1767], ["C", 0.3333, 0.6667, 0.1767], ["C", 0.3333, 0.1667, 0.1767], ["C", 0.5, 0.5, 0.1767], ["C", 0.6667, 0.8333, 0.1767], ["C", 0.5, 1.0, 0.1767], ["C", 0.6667, 0.3333, 0.1767], ["C", 0.8333, 0.6667, 0.1767], ["C", 0.8333, 0.1667, 0.1767], ["Si", 1.0, 0.5, 0.2176], ["Si", 0.1667, 0.8333, 0.2176], ["Si", 0.0, 0.0, 0.2176], ["Si", 0.1667, 0.3333, 0.2176], ["Si", 0.3333, 0.6667, 0.2176], ["Si", 0.3333, 0.1667, 0.2176], ["Si", 0.5, 0.5, 0.2176], ["Si", 0.6667, 0.8333, 0.2176], ["Si", 0.5, 1.0, 0.2176], ["Si", 0.6667, 0.3333, 0.2176], ["Si", 0.8333, 0.6667, 0.2176], ["Si", 0.8333, 0.1667, 0.2176], ["C", 0.1667, 0.6667, 0.2312], ["C", 0.3333, 0.0, 0.2312], ["C", 0.1667, 0.1667, 0.2312], ["C", 0.3333, 0.5, 0.2312], ["C", 0.5, 0.8333, 0.2312], ["C", 0.5, 0.3333, 0.2312], ["C", 0.6667, 0.6667, 0.2312], ["C", 0.8333, 0.0, 0.2312], ["C", 0.6667, 0.1667, 0.2312], ["C", 0.8333, 0.5, 0.2312], ["C", 0.0, 0.8333, 0.2312], ["C", 0.0, 0.3333, 0.2312], ["H", 0.1667, 0.6667, 0.2543], ["H", 0.3333, 0.0, 0.2543], ["H", 0.1667, 0.1667, 0.2543], ["H", 0.3333, 0.5, 0.2543], ["H", 0.5, 0.8333, 0.2543], ["H", 0.5, 0.3333, 0.2543], ["H", 0.6667, 0.6667, 0.2543], ["H", 0.8333, 0.0, 0.2543], ["H", 0.6667, 0.1667, 0.2543], ["H", 0.8333, 0.5, 0.2543], ["H", 0.0, 0.8333, 0.2543], ["H", 0.0, 0.3333, 0.2543], ["N", 0.8478, 0.685, 0.6296], ["Mg", 0.999, 0.7094, 0.8267], ["O", 0.3472, 0.5109, 0.9115], ["N", 0.8167, 0.9741, 0.6964], ["O", 0.8233, 0.1513, 0.9638], ["O", 0.8337, 0.2945, 0.8636], ["Hf", 0.0105, 0.7016, 0.657], ["O", 0.0304, 0.3393, 0.9129], ["N", 0.8312, 0.5, 0.8143], ["N", 0.9929, 0.0102, 0.9609], ["Hf", 0.8062, 0.8105, 0.8781], ["N", 0.593, 0.5911, 0.7951], ["Hf", 0.7047, 0.0946, 0.8489], ["O", 0.494, 0.005, 0.8445], ["O", 0.1595, 0.7048, 0.7382], ["Hf", 0.2003, 0.3703, 0.7122], ["Hf", 0.8271, 0.1674, 0.7133], ["O", 0.5051, 0.0039, 0.6278], ["Hf", 0.1693, 0.5073, 0.9416], ["Mg", 0.1775, 0.599, 0.7739], ["Mg", 0.1704, 0.4916, 0.8827], ["O", 0.3707, 0.0117, 0.6806], ["O", 0.5069, 0.8166, 0.7357], ["O", 0.2659, 0.2748, 0.7971], ["O", 0.4546, 0.3724, 0.8447], ["O", 0.0047, 0.5067, 0.6304], ["O", 0.1672, 0.3445, 0.6283], ["N", 0.9673, 0.844, 0.7533], ["O", 0.533, 0.3247, 0.6803], ["Hf", 0.6259, 0.7859, 0.705], ["Mg", 0.3474, 0.3461, 0.9441], ["N", 0.008, 0.5114, 0.963], ["N", 0.3433, 0.1713, 0.6288], ["N", 0.1572, 0.4631, 0.8405], ["Mg", 0.5225, 0.9722, 0.7608], ["Mg", 0.1722, 0.8364, 0.8897], ["Mg", 0.836, 0.832, 0.9434], ["Hf", 0.6679, 0.9973, 0.9397], ["Hf", 0.7898, 0.6585, 0.766], ["O", 0.0005, 0.8502, 0.6838], ["N", 0.3305, 0.1588, 0.9621], ["O", 0.2057, 0.0801, 0.7434], ["Hf", 0.8335, 0.8471, 0.6536], ["O", 0.5077, 0.9973, 0.9631], ["Mg", 0.5037, 0.6648, 0.9395], ["O", 0.3486, 0.6691, 0.9641], ["O", 0.8117, 0.4855, 0.9155], ["O", 0.3051, 0.0059, 0.7985], ["Hf", 0.4703, 0.1511, 0.9331], ["Hf", 0.4799, 0.6606, 0.7665], ["O", 0.3095, 0.4983, 0.6809], ["Hf", 0.6672, 0.5411, 0.8311], ["Mg", 0.6633, 0.4708, 0.9422], ["Mg", 0.4844, 0.6451, 0.6511], ["O", 0.0061, 0.1728, 0.7379], ["N", 0.9642, 0.8172, 0.9078], ["Hf", 0.1793, 0.181, 0.6483], ["N", 0.8087, 0.4955, 0.7443], ["Hf", 0.1786, 0.8869, 0.7622], ["O", 0.6446, 0.3085, 0.9643], ["N", 0.6527, 0.648, 0.6785], ["Hf", 0.3613, 0.1476, 0.713], ["Mg", 0.3088, 0.4198, 0.8265], ["O", 0.1245, 0.7329, 0.7944], ["Hf", 0.9547, 0.3959, 0.8266], ["Mg", 0.837, 0.3244, 0.9054], ["Mg", 0.1741, 0.5116, 0.6534], ["Mg", 0.0093, 0.1926, 0.944], ["Hf", 0.7518, 0.3327, 0.7773], ["N", 0.6477, 0.6559, 0.7374], ["O", 0.3033, 0.0042, 0.9116], ["O", 0.7843, 0.9744, 0.8618], ["Mg", 0.6722, 0.0092, 0.6516], ["O", 0.8202, 0.6568, 0.9636], ["O", 0.5023, 0.5025, 0.6267], ["O", 0.8505, 0.7484, 0.8394], ["N", 0.1797, 0.3483, 0.964], ["Mg", 0.3409, 0.8165, 0.7096], ["O", 0.7028, 0.1707, 0.6793], ["Hf", 0.9804, 0.6486, 0.9336], ["O", 0.331, 0.6652, 0.6281], ["O", 0.6359, 0.6132, 0.8726], ["Mg", 0.3435, 0.8343, 0.6507], ["O", 0.4923, 0.3384, 0.9165], ["O", 0.5584, 0.2907, 0.7895], ["O", 0.6582, 0.8282, 0.967], ["O", 0.0013, 0.3981, 0.7826], ["O", 0.1668, 0.6797, 0.6801], ["O", 0.6834, 0.8365, 0.9158], ["O", 0.673, 0.3381, 0.628], ["O", 0.4894, 0.8201, 0.6781], ["Mg", 0.8394, 0.3415, 0.6535], ["Mg", 0.1518, 0.9849, 0.9413], ["Hf", 0.6604, 0.4992, 0.7081], ["Mg", 0.4356, 0.369, 0.7703], ["N", 0.1924, 0.1785, 0.6931], ["O", 0.7083, 0.1588, 0.7488], ["O", 0.5154, 0.5124, 0.9639], ["O", 0.1706, 0.7866, 0.8508], ["N", 0.6712, 0.8401, 0.6301], ["Hf", 0.3265, 0.8575, 0.8208], ["Hf", 0.0117, 0.9942, 0.7188], ["Hf", 0.9873, 0.5458, 0.7141], ["O", 0.4821, 0.3387, 0.7319], ["O", 0.7797, 0.1942, 0.811], ["O", 0.1399, 0.6425, 0.909], ["O", 0.3749, 0.9847, 0.7374], ["N", 0.0048, 0.3704, 0.702], ["N", 0.0052, 0.0123, 0.6306], ["Hf", 0.4992, 0.1682, 0.6527], ["O", 0.1772, 0.8275, 0.628], ["N", 0.2909, 0.4774, 0.7529], ["Mg", 0.6653, 0.5088, 0.6471], ["O", 0.8272, 0.1789, 0.6286], ["Mg", 0.3862, 0.1991, 0.8157], ["Mg", 0.1125, 0.2875, 0.774], ["Mg", 0.4634, 0.4433, 0.8856], ["N", 0.8473, 0.527, 0.6822], ["N", 0.4107, 0.7764, 0.7908], ["O", 0.6527, 0.1297, 0.9121], ["O", 0.1396, 0.8187, 0.9632]]}, "structure_after_r2scan": {"lattice_angstrom": [[9.228, 5.328, 0.0], [-9.228, 5.328, 0.0], [0.0, 0.0, 46.288]], "sites_fractional": [["Si", 0.001, 0.5021, 0.5932], ["Si", 0.1685, 0.8343, 0.5922], ["Si", 0.0009, 0.0037, 0.5932], ["Si", 0.1671, 0.3376, 0.5916], ["Si", 0.3338, 0.6671, 0.5919], ["Si", 0.3363, 0.1687, 0.5918], ["Si", 0.5011, 0.5015, 0.5916], ["Si", 0.6687, 0.8355, 0.5932], ["Si", 0.5016, 0.0003, 0.591], ["Si", 0.6685, 0.3347, 0.5912], ["Si", 0.8363, 0.6728, 0.5925], ["Si", 0.8341, 0.1686, 0.5933], ["C", 0.1668, 0.6669, 0.5789], ["C", 0.3347, 0.0006, 0.5786], ["C", 0.1685, 0.1703, 0.579], ["C", 0.3341, 0.5017, 0.5784], ["C", 0.5004, 0.8337, 0.5788], ["C", 0.5024, 0.3349, 0.5782], ["C", 0.6682, 0.669, 0.5784], ["C", 0.8346, 0.003, 0.579], ["C", 0.6676, 0.1678, 0.5785], ["C", 0.8353, 0.5028, 0.5794], ["C", 0.0036, 0.8377, 0.5789], ["C", 0.9999, 0.3358, 0.5792], ["Si", 0.1663, 0.6662, 0.5379], ["Si", 0.3333, 0.9998, 0.5377], ["Si", 0.1667, 0.1671, 0.5379], ["Si", 0.3334, 0.5003, 0.5376], ["Si", 0.5001, 0.8331, 0.5378], ["Si", 0.5005, 0.3336, 0.5375], ["Si", 0.6672, 0.6674, 0.5379], ["Si", 0.8335, 0.0004, 0.5382], ["Si", 0.6668, 0.1666, 0.5376], ["Si", 0.8338, 0.5006, 0.538], ["Si", 0.0004, 0.8342, 0.538], ["Si", 0.9997, 0.3337, 0.538], ["C", 0.1667, 0.5, 0.5242], ["C", 0.3333, 0.8333, 0.5242], ["C", 0.1667, 1.0, 0.5242], ["C", 0.3333, 0.3333, 0.5242], ["C", 0.5, 0.6667, 0.5242], ["C", 0.5, 0.1667, 0.5242], ["C", 0.6667, 0.5, 0.5242], ["C", 0.8333, 0.8333, 0.5242], ["C", 0.6667, 1.0, 0.5242], ["C", 0.8333, 0.3333, 0.5242], ["C", 0.0, 0.6667, 0.5242], ["C", 0.0, 0.1667, 0.5242], ["Si", 0.1667, 0.5, 0.4832], ["Si", 0.3333, 0.8333, 0.4832], ["Si", 0.1667, 1.0, 0.4832], ["Si", 0.3333, 0.3333, 0.4832], ["Si", 0.5, 0.6667, 0.4832], ["Si", 0.5, 0.1667, 0.4832], ["Si", 0.6667, 0.5, 0.4832], ["Si", 0.8333, 0.8333, 0.4832], ["Si", 0.6667, 1.0, 0.4832], ["Si", 0.8333, 0.3333, 0.4832], ["Si", 0.0, 0.6667, 0.4832], ["Si", 0.0, 0.1667, 0.4832], ["C", 0.1667, 0.6667, 0.4696], ["C", 0.3333, 0.0, 0.4696], ["C", 0.1667, 0.1667, 0.4696], ["C", 0.3333, 0.5, 0.4696], ["C", 0.5, 0.8333, 0.4696], ["C", 0.5, 0.3333, 0.4696], ["C", 0.6667, 0.6667, 0.4696], ["C", 0.8333, 0.0, 0.4696], ["C", 0.6667, 0.1667, 0.4696], ["C", 0.8333, 0.5, 0.4696], ["C", 0.0, 0.8333, 0.4696], ["C", 0.0, 0.3333, 0.4696], ["Si", 0.1667, 0.6667, 0.4288], ["Si", 0.3333, 0.0, 0.4288], ["Si", 0.1667, 0.1667, 0.4288], ["Si", 0.3333, 0.5, 0.4288], ["Si", 0.5, 0.8333, 0.4288], ["Si", 0.5, 0.3333, 0.4288], ["Si", 0.6667, 0.6667, 0.4288], ["Si", 0.8333, 0.0, 0.4288], ["Si", 0.6667, 0.1667, 0.4288], ["Si", 0.8333, 0.5, 0.4288], ["Si", 0.0, 0.8333, 0.4288], ["Si", 0.0, 0.3333, 0.4288], ["C", 1.0, 0.5, 0.4154], ["C", 0.1667, 0.8333, 0.4154], ["C", 0.0, 0.0, 0.4154], ["C", 0.1667, 0.3333, 0.4154], ["C", 0.3333, 0.6667, 0.4154], ["C", 0.3333, 0.1667, 0.4154], ["C", 0.5, 0.5, 0.4154], ["C", 0.6667, 0.8333, 0.4154], ["C", 0.5, 1.0, 0.4154], ["C", 0.6667, 0.3333, 0.4154], ["C", 0.8333, 0.6667, 0.4154], ["C", 0.8333, 0.1667, 0.4154], ["Si", 1.0, 0.5, 0.3745], ["Si", 0.1667, 0.8333, 0.3745], ["Si", 0.0, 0.0, 0.3745], ["Si", 0.1667, 0.3333, 0.3745], ["Si", 0.3333, 0.6667, 0.3745], ["Si", 0.3333, 0.1667, 0.3745], ["Si", 0.5, 0.5, 0.3745], ["Si", 0.6667, 0.8333, 0.3745], ["Si", 0.5, 1.0, 0.3745], ["Si", 0.6667, 0.3333, 0.3745], ["Si", 0.8333, 0.6667, 0.3745], ["Si", 0.8333, 0.1667, 0.3745], ["C", 0.1667, 0.6667, 0.3608], ["C", 0.3333, 0.0, 0.3608], ["C", 0.1667, 0.1667, 0.3608], ["C", 0.3333, 0.5, 0.3608], ["C", 0.5, 0.8333, 0.3608], ["C", 0.5, 0.3333, 0.3608], ["C", 0.6667, 0.6667, 0.3608], ["C", 0.8333, 0.0, 0.3608], ["C", 0.6667, 0.1667, 0.3608], ["C", 0.8333, 0.5, 0.3608], ["C", 0.0, 0.8333, 0.3608], ["C", 0.0, 0.3333, 0.3608], ["H", 0.1667, 0.6667, 0.3377], ["H", 0.3333, 0.0, 0.3377], ["H", 0.1667, 0.1667, 0.3377], ["H", 0.3333, 0.5, 0.3377], ["H", 0.5, 0.8333, 0.3377], ["H", 0.5, 0.3333, 0.3377], ["H", 0.6667, 0.6667, 0.3377], ["H", 0.8333, 0.0, 0.3377], ["H", 0.6667, 0.1667, 0.3377], ["H", 0.8333, 0.5, 0.3377], ["H", 0.0, 0.8333, 0.3377], ["H", 0.0, 0.3333, 0.3377], ["Si", 0.9984, 0.4978, 0.9992], ["Si", 0.1599, 0.8272, 0.9985], ["Si", 0.9983, 0.0015, 0.9975], ["Si", 0.1689, 0.3327, 0.0003], ["Si", 0.3342, 0.6656, 0.0002], ["Si", 0.3293, 0.1625, 0.9986], ["Si", 0.5014, 0.4999, 0.0003], ["Si", 0.6648, 0.8312, 0.0025], ["Si", 0.4968, 0.9961, 0.0002], ["Si", 0.6609, 0.3257, 0.9994], ["Si", 0.8311, 0.6631, 0.0001], ["Si", 0.8309, 0.1633, 0.0008], ["C", 0.1664, 0.665, 0.0131], ["C", 0.3299, 0.9951, 0.0123], ["C", 0.1652, 0.1642, 0.0134], ["C", 0.3355, 0.5006, 0.0139], ["C", 0.498, 0.8321, 0.0139], ["C", 0.4976, 0.3309, 0.0131], ["C", 0.6666, 0.6649, 0.014], ["C", 0.832, 0.9986, 0.0139], ["C", 0.6639, 0.1624, 0.0133], ["C", 0.8295, 0.4954, 0.0127], ["C", 0.9967, 0.8318, 0.0127], ["C", 0.998, 0.3305, 0.0131], ["Si", 0.1667, 0.6666, 0.054], ["Si", 0.3324, 0.9988, 0.0538], ["Si", 0.1663, 0.1658, 0.0539], ["Si", 0.3338, 0.4999, 0.0544], ["Si", 0.499, 0.8332, 0.0547], ["Si", 0.4991, 0.3329, 0.054], ["Si", 0.6668, 0.6661, 0.0547], ["Si", 0.834, 0.0002, 0.0545], ["Si", 0.6662, 0.166, 0.0544], ["Si", 0.8326, 0.4991, 0.0539], ["Si", 0.9995, 0.8334, 0.0538], ["Si", 0.9995, 0.3326, 0.0541], ["C", 0.1667, 0.5, 0.0679], ["C", 0.3333, 0.8333, 0.0679], ["C", 0.1667, 1.0, 0.0679], ["C", 0.3333, 0.3333, 0.0679], ["C", 0.5, 0.6667, 0.0679], ["C", 0.5, 0.1667, 0.0679], ["C", 0.6667, 0.5, 0.0679], ["C", 0.8333, 0.8333, 0.0679], ["C", 0.6667, 1.0, 0.0679], ["C", 0.8333, 0.3333, 0.0679], ["C", 0.0, 0.6667, 0.0679], ["C", 0.0, 0.1667, 0.0679], ["Si", 0.1667, 0.5, 0.1088], ["Si", 0.3333, 0.8333, 0.1088], ["Si", 0.1667, 1.0, 0.1088], ["Si", 0.3333, 0.3333, 0.1088], ["Si", 0.5, 0.6667, 0.1088], ["Si", 0.5, 0.1667, 0.1088], ["Si", 0.6667, 0.5, 0.1088], ["Si", 0.8333, 0.8333, 0.1088], ["Si", 0.6667, 1.0, 0.1088], ["Si", 0.8333, 0.3333, 0.1088], ["Si", 0.0, 0.6667, 0.1088], ["Si", 0.0, 0.1667, 0.1088], ["C", 0.1667, 0.6667, 0.1224], ["C", 0.3333, 0.0, 0.1224], ["C", 0.1667, 0.1667, 0.1224], ["C", 0.3333, 0.5, 0.1224], ["C", 0.5, 0.8333, 0.1224], ["C", 0.5, 0.3333, 0.1224], ["C", 0.6667, 0.6667, 0.1224], ["C", 0.8333, 0.0, 0.1224], ["C", 0.6667, 0.1667, 0.1224], ["C", 0.8333, 0.5, 0.1224], ["C", 0.0, 0.8333, 0.1224], ["C", 0.0, 0.3333, 0.1224], ["Si", 0.1667, 0.6667, 0.1632], ["Si", 0.3333, 0.0, 0.1632], ["Si", 0.1667, 0.1667, 0.1632], ["Si", 0.3333, 0.5, 0.1632], ["Si", 0.5, 0.8333, 0.1632], ["Si", 0.5, 0.3333, 0.1632], ["Si", 0.6667, 0.6667, 0.1632], ["Si", 0.8333, 0.0, 0.1632], ["Si", 0.6667, 0.1667, 0.1632], ["Si", 0.8333, 0.5, 0.1632], ["Si", 0.0, 0.8333, 0.1632], ["Si", 0.0, 0.3333, 0.1632], ["C", 1.0, 0.5, 0.1767], ["C", 0.1667, 0.8333, 0.1767], ["C", 0.0, 0.0, 0.1767], ["C", 0.1667, 0.3333, 0.1767], ["C", 0.3333, 0.6667, 0.1767], ["C", 0.3333, 0.1667, 0.1767], ["C", 0.5, 0.5, 0.1767], ["C", 0.6667, 0.8333, 0.1767], ["C", 0.5, 1.0, 0.1767], ["C", 0.6667, 0.3333, 0.1767], ["C", 0.8333, 0.6667, 0.1767], ["C", 0.8333, 0.1667, 0.1767], ["Si", 1.0, 0.5, 0.2176], ["Si", 0.1667, 0.8333, 0.2176], ["Si", 0.0, 0.0, 0.2176], ["Si", 0.1667, 0.3333, 0.2176], ["Si", 0.3333, 0.6667, 0.2176], ["Si", 0.3333, 0.1667, 0.2176], ["Si", 0.5, 0.5, 0.2176], ["Si", 0.6667, 0.8333, 0.2176], ["Si", 0.5, 1.0, 0.2176], ["Si", 0.6667, 0.3333, 0.2176], ["Si", 0.8333, 0.6667, 0.2176], ["Si", 0.8333, 0.1667, 0.2176], ["C", 0.1667, 0.6667, 0.2312], ["C", 0.3333, 0.0, 0.2312], ["C", 0.1667, 0.1667, 0.2312], ["C", 0.3333, 0.5, 0.2312], ["C", 0.5, 0.8333, 0.2312], ["C", 0.5, 0.3333, 0.2312], ["C", 0.6667, 0.6667, 0.2312], ["C", 0.8333, 0.0, 0.2312], ["C", 0.6667, 0.1667, 0.2312], ["C", 0.8333, 0.5, 0.2312], ["C", 0.0, 0.8333, 0.2312], ["C", 0.0, 0.3333, 0.2312], ["H", 0.1667, 0.6667, 0.2543], ["H", 0.3333, 0.0, 0.2543], ["H", 0.1667, 0.1667, 0.2543], ["H", 0.3333, 0.5, 0.2543], ["H", 0.5, 0.8333, 0.2543], ["H", 0.5, 0.3333, 0.2543], ["H", 0.6667, 0.6667, 0.2543], ["H", 0.8333, 0.0, 0.2543], ["H", 0.6667, 0.1667, 0.2543], ["H", 0.8333, 0.5, 0.2543], ["H", 0.0, 0.8333, 0.2543], ["H", 0.0, 0.3333, 0.2543], ["N", 0.8464, 0.6825, 0.6297], ["Mg", 0.9962, 0.7017, 0.8269], ["O", 0.3462, 0.5061, 0.9111], ["N", 0.8158, 0.9682, 0.6959], ["O", 0.8211, 0.1486, 0.9637], ["O", 0.8352, 0.2955, 0.8646], ["Hf", 0.0084, 0.6966, 0.657], ["O", 0.0288, 0.3329, 0.913], ["N", 0.8286, 0.4923, 0.8144], ["N", 0.9917, 0.0068, 0.9607], ["Hf", 0.8058, 0.8056, 0.8779], ["N", 0.5887, 0.5794, 0.7949], ["Hf", 0.7033, 0.0911, 0.8517], ["O", 0.4936, 0.9951, 0.8442], ["O", 0.1586, 0.6961, 0.7379], ["Hf", 0.1957, 0.3613, 0.7122], ["Hf", 0.8242, 0.1601, 0.7132], ["O", 0.5032, 0.0006, 0.6277], ["Hf", 0.1688, 0.5046, 0.9416], ["Mg", 0.1733, 0.5894, 0.774], ["Mg", 0.1667, 0.4812, 0.8828], ["O", 0.3684, 0.006, 0.6803], ["O", 0.5046, 0.808, 0.736], ["O", 0.266, 0.2658, 0.7969], ["O", 0.4537, 0.3644, 0.8449], ["O", 0.0024, 0.5038, 0.6299], ["O", 0.1652, 0.342, 0.6278], ["N", 0.9661, 0.8333, 0.7524], ["O", 0.531, 0.3188, 0.6803], ["Hf", 0.6251, 0.7793, 0.7052], ["Mg", 0.3466, 0.343, 0.9441], ["N", 0.0077, 0.5084, 0.9626], ["N", 0.3413, 0.1692, 0.6289], ["N", 0.1553, 0.4526, 0.8403], ["Mg", 0.5191, 0.9638, 0.7612], ["Mg", 0.1712, 0.8317, 0.8897], ["Mg", 0.8348, 0.8292, 0.9431], ["Hf", 0.6667, 0.9933, 0.9399], ["Hf", 0.7885, 0.6505, 0.766], ["O", 0.9995, 0.8453, 0.6834], ["N", 0.3294, 0.1556, 0.9618], ["O", 0.2026, 0.0698, 0.743], ["Hf", 0.834, 0.8465, 0.6533], ["O", 0.5078, 0.9961, 0.9629], ["Mg", 0.5022, 0.6612, 0.9397], ["O", 0.3466, 0.6657, 0.964], ["O", 0.8103, 0.483, 0.9157], ["O", 0.3038, 0.9963, 0.7985], ["Hf", 0.4689, 0.1474, 0.9334], ["Hf", 0.4747, 0.6503, 0.7667], ["O", 0.302, 0.4853, 0.6802], ["Hf", 0.6659, 0.5351, 0.8315], ["Mg", 0.6619, 0.4677, 0.9423], ["Mg", 0.4832, 0.6417, 0.6512], ["O", 0.003, 0.1638, 0.7375], ["N", 0.9643, 0.8141, 0.9075], ["Hf", 0.1793, 0.181, 0.6484], ["N", 0.8066, 0.4875, 0.7442], ["Hf", 0.1772, 0.878, 0.7622], ["O", 0.6438, 0.3057, 0.9642], ["N", 0.6498, 0.642, 0.6786], ["Hf", 0.36, 0.1412, 0.7132], ["Mg", 0.3053, 0.407, 0.8267], ["O", 0.1201, 0.724, 0.7942], ["Hf", 0.9514, 0.3874, 0.8273], ["Mg", 0.8369, 0.3217, 0.9064], ["Mg", 0.1727, 0.5087, 0.6527], ["Mg", 0.0083, 0.1894, 0.9444], ["Hf", 0.7535, 0.3242, 0.7773], ["N", 0.6471, 0.6501, 0.7376], ["O", 0.3034, 0.002, 0.9113], ["O", 0.7882, 0.9728, 0.8619], ["Mg", 0.6702, 0.005, 0.6515], ["O", 0.8198, 0.6545, 0.9635], ["O", 0.5011, 0.4999, 0.6265], ["O", 0.8482, 0.7437, 0.839], ["N", 0.1797, 0.3464, 0.9638], ["Mg", 0.3404, 0.809, 0.7101], ["O", 0.7003, 0.1649, 0.6794], ["Hf", 0.9792, 0.6462, 0.9337], ["O", 0.3304, 0.6631, 0.6279], ["O", 0.6358, 0.6076, 0.8728], ["Mg", 0.3407, 0.8304, 0.6511], ["O", 0.4919, 0.334, 0.9164], ["O", 0.5582, 0.2781, 0.7892], ["O", 0.6568, 0.8266, 0.9668], ["O", 0.9952, 0.3876, 0.7827], ["O", 0.1651, 0.6733, 0.6795], ["O", 0.6819, 0.8318, 0.9153], ["O", 0.6697, 0.3335, 0.6279], ["O", 0.487, 0.8127, 0.6781], ["Mg", 0.8367, 0.3372, 0.6536], ["Mg", 0.1506, 0.9819, 0.9413], ["Hf", 0.6582, 0.4936, 0.708], ["Mg", 0.4406, 0.3618, 0.7712], ["N", 0.1906, 0.1706, 0.6931], ["O", 0.7076, 0.15, 0.749], ["O", 0.5142, 0.5091, 0.9638], ["O", 0.1673, 0.7779, 0.8508], ["N", 0.6706, 0.8363, 0.63], ["Hf", 0.3242, 0.8477, 0.821], ["Hf", 0.0097, 0.986, 0.7187], ["Hf", 0.985, 0.5383, 0.714], ["O", 0.4789, 0.3327, 0.732], ["O", 0.7795, 0.1846, 0.813], ["O", 0.1373, 0.6365, 0.9088], ["O", 0.3732, 0.9763, 0.7373], ["N", 0.001, 0.3627, 0.7019], ["N", 0.0054, 0.0113, 0.6306], ["Hf", 0.4964, 0.1637, 0.6527], ["O", 0.1748, 0.8237, 0.6279], ["N", 0.2847, 0.4708, 0.7526], ["Mg", 0.6631, 0.5046, 0.6472], ["O", 0.8251, 0.1755, 0.6284], ["Mg", 0.3866, 0.1892, 0.8158], ["Mg", 0.1111, 0.2785, 0.774], ["Mg", 0.4631, 0.4388, 0.8856], ["N", 0.8445, 0.5194, 0.682], ["N", 0.4036, 0.7662, 0.7902], ["O", 0.652, 0.1212, 0.9106], ["O", 0.1381, 0.8163, 0.9632]]}, "definitions": "The barrier for holes is the channel's valence edge less the insulator's, and that for electrons is the insulator's conduction edge less the channel's. By our own rule, the glass's valence edge passes over one filled level for every 20 anions, which in oxides usually puts it 0.2 to 0.7 eV under the highest, and with nitrogen can put it further. Its conduction edge passes over up to as many empty levels that are spread over fewer than ten atoms.", "run_times": ["r²SCAN and HSE06 on the channel's crystal (8 atoms): 8 s on 16 vCPUs (Intel Xeon).", "melt, quench and vibrations of the glass with PET-MAD, 6 runs (115 atoms): 2,309 to 3,335 s each on 4 vCPUs (AMD EPYC).", "r²SCAN relaxation of the glass in the DFT code, 6 runs (115 atoms): 183 to 632 s each on 16 vCPUs (AMD EPYC, Intel Xeon).", "levels of the glass in the DFT code, once with HSE06 and twice with dielectric-dependent PBE0, 6 runs (115 atoms): 439 to 1,338 s each on 16 vCPUs (AMD EPYC, Intel Xeon).", "melt and quench of the insulator on the channel with PET-MAD, 10 runs (289 atoms): 1,549 to 2,110 s each on 16 vCPUs (AMD EPYC).", "r²SCAN relaxation of the stack in the DFT code, 10 runs (385 atoms): 324 to 652 s each on 16 vCPUs (Intel Xeon)."]}